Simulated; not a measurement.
{"formula": "Cu2HgSiSe4", "space_group": "Pmn2_1", "property": "pair of antisites", "of": {"defect": "Cu and Hg on each other's sites", "charge": 0}, "method": {"name": "r²SCAN supercell, relaxed in a fixed cell", "program": "dft", "known_error": "It wasn't checked against measurement; in our tests larger cells changed it by up to 0.52 eV, and may change it by more where the two atoms aren't neighbours or leave their sites."}, "notes": ["Two nearby atoms of unlike elements, from among Cu, Hg and Si, were exchanged in a supercell of 64 atoms that repeats every 12.4 Å, and all atoms were relaxed in the fixed cell.", "Only the neutral defect was calculated, though in a crystal with a gap a charged one may cost less.", "The values leave out spin–orbit coupling.", "The remaining notes are on the crystal's structure and ground state.", "r²SCAN puts Cu's and Ag's filled d levels too high, so such a compound's gap is typically 0.6 to 1.1 eV too narrow, and can close."], "structure": {"cell": {"a": 8.035, "b": 6.81, "c": 6.589}, "sites": [["Cu", "4b", 0.2517, 0.1738, 0], ["Hg", "2a", 0, 0.6493, 0.002], ["Si", "2a", 0, 0.3214, 0.4939], ["Se", "2a", 0, 0.2886, 0.8426], ["Se", "2a", 0, 0.6492, 0.4066], ["Se", "4b", 0.2268, 0.1574, 0.3642]], "relaxed_in": "r²SCAN", "starting_structure": "a calculated one from the Materials Project"}, "values": {"energy_to_exchange_two_nearby_atoms_eV": 0.32}, "ground_state": {"method": "r²SCAN", "program": "dft", "energy_above_hull_meV_per_atom": 0, "magnetic_order": "none"}, "notes_on_the_results": {"notes": ["The cheapest pair is Cu–Hg (4.02 Å), whose exchange takes 0.32 eV.", "The mean distance to the atoms that were nearest to each site goes from 2.41 to 2.66 Å with Hg on Cu's site (4 Se) and from 2.69 to 2.46 Å with Cu on Hg's site (4 Se).", "The crystal's gap in r²SCAN is 0.30 eV, and the swap leaves no level deep in it, and no free electrons or holes.", "A learned potential (PET-OMat) gave DFT its first guesses, and found no other low minimum by pushing the atoms around this pair, leaving aside any in which it goes back. Also relaxed: Cu–Hg (4.05 Å), 0.02 eV higher; Cu–Hg (3.82 Å), 0.02 eV higher; Cu–Hg (4.10 Å), 0.03 eV higher. Further pairs were relaxed only with that potential, which puts Hg–Si (4.02 Å), Cu–Si (4.03 Å), Cu–Si (3.97 Å) and 3 more higher, though it can misrank them."]}, "run_times": {"this_property": ["The learned potential PET-OMat, relaxations of a supercell with an antisite pair (64 atoms, 10 defect positions): 35 s on 16 vCPUs (AMD EPYC).", "r²SCAN relaxation in a fixed cell, 5 runs (64 atoms, 2×2×2 k-mesh): from 62 s to 85 s (both of those: 5 steps) on 16 vCPUs (AMD EPYC), summing to 6.2 min.", "r²SCAN single point, 12 runs (64 atoms): from 81 s (2×2×2 k-mesh, spin-polarised) to 2.2 min (3×3×3 k-mesh) on 16 vCPUs, summing to 21 min.", "r²SCAN single point, 2 runs (16 atoms): 23 s (32 k-points) and 56 s (108 k-points) on 4 vCPUs (AMD EPYC).", "Together these used 7.6 vCPU-hours.", "Its runs, timed or not, include those on the perfect crystal."]}}